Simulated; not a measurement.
{"formula": "CoPt3", "space_group": "I4/mmm", "property": "relaxed structure and formation energy", "method": {"name": "r²SCAN", "program": "dft", "known_error": "On magnetic metals in our tests, it missed measured formation enthalpies by 0.08 eV per atom and volumes by 2% on average. Its competing phases and elements may have used any of our builds. Put on one zero, their energies agreed within 0.13 meV per atom in nine of ten, but about one magnetic run in fifty ended in another state."}, "notes": ["A learned potential took the relaxation's first steps, and DFT finished it. No distortion of lower symmetry was looked for, except any that an order of spins or orbitals brings, so the crystal may be unstable against one.", "The values with spin–orbit coupling rest on a further run, with no atom moved and the spins started along c. All the others leave it out.", "The hull is built from a list of measured and predicted phases of these elements, in the same method. Most of those were relaxed by a learned potential and then loosely by DFT, which in a few left the potential's cell as it was.", "In our tests the cohesive energies of 22 transition metals missed by 0.4 eV per atom on average, and a compound carries its elements' errors in proportion.", "The states at the Fermi level are averaged over about 0.1 eV.", "A label such as Pt1 counts that element's sites, in the structure's order.", "The formation energy is relative to ferromagnetic fcc Co (lower in r²SCAN than its usual form) and fcc Pt.", "r²SCAN puts the magnetic metals Cr, Fe and Co too low in energy beside many of their compounds, so one that has been made can seem unstable, most of all where that element is among its competing phases. In our tests, the formation energies of CoSb, Co₂P, Zr₂Co, HfCo₂, FeGe, FeSi and Cr₃Si lay about 0.1 to 0.2 eV per atom above measured ones, but those of Pt's alloys with Cr or Fe (CrPt₃, FePt, FePt₃ and Fe₃Pt) lay about as far below.", "r²SCAN can give a metal moments that are too large, or that the real one lacks, and can choose the wrong order."], "values": {"formation_energy_eV_per_atom": -0.089, "energy_above_hull_meV_per_atom": 45, "cohesive_energy_eV_per_atom": 5.53, "band_gap_eV": 0.0, "states_at_fermi_level_per_eV_per_atom": 1.01, "unenhanced_sommerfeld_coefficient_mJ_per_K2_per_mol_of_atoms": 2.39, "density_g_per_cm3": 18.49, "volume_Å3_per_atom": 14.46, "magnetic_order": "ferromagnetic", "kind_of_order_is_decided_in_this_method": true, "net_moment_μB_per_formula_unit": 3.12, "formation_energy_with_spin_orbit_eV_per_atom": -0.081, "band_gap_with_spin_orbit_eV": 0.0, "states_at_fermi_level_with_spin_orbit_per_eV_per_atom": 1.03, "dimensions_of_bonding": 3, "is_polar": false, "nearest_neighbours_Å": {"Co–Pt": 2.73, "Pt–Pt": 2.73}, "neighbours": {"Co": "12 Pt (4 at 2.73 and 8 at 2.74 Å) [cuboctahedron]", "Pt1": "4 Co at 2.73 Å and 8 Pt at 2.74 Å [cuboctahedron]", "Pt2": "8 Pt (4 at 2.73 and 4 at 2.74 Å) and 4 Co at 2.74 Å [cuboctahedron]"}, "shortest_distances_of_other_pairs_Å": {"Co–Co": 3.86}, "lowest_mixture_of_other_formulas": [{"formula": "Co2Pt7", "space_group": "Fmmm", "share_of_atoms": 0.75, "formation_energy_eV_per_atom": -0.123, "structure_is_by_analogy": true}, {"formula": "CoPt2", "space_group": "I4/mmm", "share_of_atoms": 0.25, "formation_energy_eV_per_atom": -0.152, "structure_is_from": "Alexandria"}], "energy_above_that_mixture_meV_per_atom": 41}, "measured": ["Measured on Co0.25Pt0.75 (Pm-3m): saturation moment per atom 0.7 μB.", "Measured on Co0.25Pt0.75 (Pm-3m): saturation moment per atom 0.61 μB.", "Measured on CoPt3 (Pm-3m): volume 14.06 Å³/atom (diffraction)."], "structure": {"cell": {"a": 3.865, "c": 7.744}, "sites": [["Co", "2a", 0, 0, 0], ["Pt", "2b", 0, 0, 0.5], ["Pt", "4d", 0, 0.5, 0.25]], "relaxed_in": "r²SCAN", "before_relaxation": {"source": "a calculated one from the Open Quantum Materials Database", "space_group": "I4/mmm", "cell": {"a": 3.86, "c": 7.855}, "sites": [["Co", "2a", 0, 0, 0], ["Pt", "2b", 0, 0, 0.5], ["Pt", "4d", 0, 0.5, 0.25]]}}, "notes_on_the_results": {"notes": ["The crystal lies 45 meV per atom above another structure of this formula, a measured one (COD 1524398) in space group Pm-3m. That structure has a formation energy of −0.134 eV per atom and 14.5 Å³ per atom, and is listed with 4 atoms in its primitive cell. On its own mesh of k-points, that structure's gap is zero in r²SCAN.", "The relaxed crystal is itself among the listed phases, one built by analogy with a form of RhPt₃."]}, "run_times": {"relaxation_and_ground_state": ["The learned potential PET-OMat, first guess at the structure, which DFT may not use (4 atoms): 12 s on 4 vCPUs (AMD EPYC).", "r²SCAN single point, 8 runs: from 5 s (4 atoms, 600 k-points, light settings) to 23 s (8 atoms, 300 k-points, spin-polarised, light settings) on 4 vCPUs (Intel Xeon), summing to 1.7 min.", "r²SCAN single point, 2 runs (spin-polarised): 35 s (8 atoms, 810 k-points) and 43 s (16 atoms, 256 k-points, light settings) on 16 vCPUs (Intel Xeon).", "r²SCAN relaxation (4 atoms, 800 k-points, spin-polarised, 4 steps): 14 s on 4 vCPUs (Intel Xeon).", "r²SCAN relaxation, 2 runs (spin-polarised): 33 s (4 atoms, 3,456 k-points, 5 steps) and 47 s (8 atoms, 375 k-points, 7 steps) on 16 vCPUs (Intel Xeon).", "r²SCAN single point with band energies (4 atoms, 3,456 k-points, bands at 301 k-points, spin-polarised): 33 s on 16 vCPUs (Intel Xeon).", "r²SCAN single point with density of states (4 atoms, 15×15×15 k-mesh, spin-polarised): 9 s on 16 vCPUs (AMD EPYC).", "r²SCAN+SOC single point with density of states (4 atoms, 15×15×15 k-mesh): 52 s on 16 vCPUs (Intel Xeon).", "Together these used 76 vCPU-minutes."]}}